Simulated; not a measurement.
{"fragment": "Si(CH3)2(N(C(CH3)(NCH3))(CH3))", "formula": "SiC6H15N2", "face": "Cu(111)", "about": "Part of a network of reactions for the thermal atomic layer deposition of Cu on itself. The slab was cut from the crystal at rev-vdW-DF2's lattice (a = 3.608 Å), and is 6.2 Å thick, with its lowest 50% of atoms held. In rev-vdW-DF2's tests of this slab with Cl, CO and an adatom, a finer k-mesh than the energies' moved an energy of adsorption by up to 0.02 eV (1.4%), a wider cell (where the site was the same) by 0.03 eV (2.2%), and more held layers by 0.04 eV (3.0%), where the percentages are of those energies' mean size.", "method": "Plane-wave PAW DFT. rev-vdW-DF2 made the structures and vibrations, from starts that learned potentials proposed, and r²SCAN+rVV10, optB88-vdW and RPBE are single points on those structures. optB88-vdW is close kin to rev-vdW-DF2, so their agreement shows little, and RPBE has no dispersion, so it binds large fragments too weakly. A star marks what is adsorbed. Each fragment is alone in its cell on a clean face, where a film that grows is crowded and rough. Energies are electronic, with no zero-point energy unless they say so. The slab is Cu64, with its lowest 32 atoms held, in a cell of 0.90 nm² by 25 Å, with a dipole correction. Its k-mesh is 2×2 shifted for structures and 4×4 shifted for energies, which are extrapolated from a Gaussian smearing of 0.2 eV. Each energy had a search for lower electronic states. rev-vdW-DF2's also tested for a magnet, and the other methods have spin only where it found one. Free molecules and solids were relaxed in rev-vdW-DF2 too, in cells and meshes of their own, and each method has one cutoff for them and the slab. Atoms count as bonded within 1.22 times the sum of their covalent radii plus 0.1 Å, and hollows of different stacking aren't told apart. Wavenumbers are with the slab held still, so by the reduced mass the stretch of a bond to one of its atoms is too low, by up to about half where that atom is much the lighter.", "search": "The learned potential PET-MAD relaxed 112 starts, which were made by docking it at random sites. It then tried 96 changes to the lowest. Another learned potential relaxed 144 more starts. DFT relaxed 4 of the proposed structures.", "known_errors": ["Against 9 binding energies of H, O and small molecules on Ru, Rh and Ir, derived from measurements, the mean absolute error was 0.33 eV (29% of the mean size) in rev-vdW-DF2, 0.49 (43%) in r²SCAN+rVV10, 0.33 (29%) in optB88-vdW and 0.29 (25%) in RPBE. In rev-vdW-DF2, all of them were too strong. RPBE's error is mostly that of NH₃ and two alkanes, which it binds too weakly or not at all. In rev-vdW-DF2, 7 differences between them of over 0.2 eV (0.61 on average) were 25% off, and 100% had the right sign. So rev-vdW-DF2 missed our pass mark (0.2 eV and 25%, with differences under 50% off and 85% right in sign). Trends between faces are barely tested. No measured case had a halogen, a precursor or a large ligand, or was on Mo or a compound.", "A random 75 early fragments were searched again, about three times as hard and from another seed. In rev-vdW-DF2 that found a state over 0.1 eV lower (3% of a mean formation energy) in 6 of them, by at most 0.8 eV. The larger ones among them had had about 50 to 65 starts on PET-MAD, where later ones have 112."], "first_starts_that_became_something_else_on_PET-MAD": {"[CH3][N]1[C]2([CH3])[N]([CH3])[Si]12([CH3])[CH3]*": 1, "SiH(CH3)2(N(C(CH3)(NCH2))(CH3))*": 1}, "formation_energy_eV": {"reaction": "6 CH4(g) + 2 NH3(g) + SiH4(g) → Si(CH3)2(N(C(CH3)(NCH3))(CH3))* + 9.5 H2(g)", "rev-vdW-DF2": 3.4, "r²SCAN+rVV10": 3.64, "optB88-vdW": 3.21, "RPBE": 6.53, "range": "3.32 eV, 79% of their mean size (0.43 eV without RPBE)", "signs": "agree"}, "in_rev-vdW-DF2": {"bonded": "N to 1 Cu; Si to 3 Cu", "bonds_to_the_slab_Å": {"N5–Cu(s)": [2.06], "Si16–Cu(s)": [2.43, 2.58, 2.74]}, "own_bonds_Å": {"C1–N5": 1.46, "N5–C6": 1.32, "C6–C7": 1.51, "C6–N11": 1.37, "N11–C12": 1.47, "N11–Si16": 1.84, "Si16–C17": 1.91, "Si16–C21": 1.9}, "bader_charge_e": -0.02, "bader_charges_e": {"C1": 0.32, "N5": -1.11, "C6": 1.01, "C7": 0.01, "N11": -1.39, "C12": 0.32, "Si16": 2.02, "C17": -0.68, "C21": -0.67}, "work_function_eV": {"clean": 5.02, "with_it": 3.51}, "d_band_centre_of_the_bonded_atoms_when_clean_eV": -2.44, "largest_move_of_a_slab_atom_Å": 0.23, "wavenumbers_cm-1": "31 40 53 63 80 110 125 132 153 169 194 206 218 224 236 251 278 284 313 350 393 417 522 542 614 642 646 719 750 775 818 836 960 995 1023 1069 1090 1100 1122 1155 1212 1225 1330 1347 1377 1381 1391 1394 1405 1408 1408 1422 1434 1440 1447 1451 1515 2862 2903 2906 2909 2929 2947 2957 2978 2987 2991 2998 2999 3021 3036 3079", "poses_and_their_eV_above_it_on_the_structures_mesh": [["N to 1 Cu; Si to 3 Cu", 0.0], ["N to 1 Cu; Si to 2 Cu", 0.39]], "structure_Å": "C1 0.00 0.00 2.84; H2 -0.14 0.99 2.37; H3 1.04 -0.31 2.64; H4 -0.13 0.12 3.92; N5 -0.98 -0.93 2.27; C6 -1.20 -2.04 2.93; C7 -0.25 -2.50 4.01; H8 -0.37 -1.87 4.91; H9 0.79 -2.39 3.67; H10 -0.41 -3.54 4.30; N11 -2.33 -2.77 2.68; C12 -2.41 -4.17 3.13; H13 -3.23 -4.66 2.60; H14 -1.49 -4.72 2.87; H15 -2.60 -4.25 4.21; Si16 -3.89 -1.93 2.15; C17 -5.21 -2.91 3.10; H18 -6.16 -2.35 3.01; H19 -5.40 -3.93 2.75; H20 -4.94 -2.94 4.17; C21 -3.89 -0.29 3.11; H22 -3.62 -0.50 4.16; H23 -4.92 0.10 3.09; H24 -3.22 0.48 2.71; Cu(s) -1.21 -0.74 0.23; Cu(s) -3.79 -0.76 0.02; Cu(s) -2.50 -2.96 0.02; Cu(s) -5.02 -2.92 0.04"}, "run_times": ["a search for a fragment's poses with the learned potential PET-MAD (88 atoms): 1,026 s on 16 vCPUs (Intel Xeon).", "relaxations with a learned potential, and not DFT (88 atoms): 37 s on one shared H100.", "rev-vdW-DF2 relaxation of a slab, 5 runs (64 to 88 atoms): 33 to 435 s each on 16 vCPUs (AMD EPYC, Intel Xeon).", "rev-vdW-DF2 single point on a slab, with a search for lower electronic states, 3 runs (64 to 88 atoms): 22 to 574 s each on 16 vCPUs (AMD EPYC, Intel Xeon).", "r²SCAN+rVV10 single point on a slab, with a search for lower electronic states, 2 runs (64 to 88 atoms): 210 to 336 s each on 16 vCPUs (AMD EPYC, Intel Xeon).", "optB88-vdW single point on a slab, with a search for lower electronic states, 2 runs (64 to 88 atoms): 67 to 73 s each on 16 vCPUs (AMD EPYC, Intel Xeon).", "RPBE single point on a slab, with a search for lower electronic states, 2 runs (64 to 88 atoms): 50 to 81 s each on 16 vCPUs (AMD EPYC).", "rev-vdW-DF2 force constants of an adsorbate by finite differences in the DFT code, 4 runs (88 atoms): 500 to 1,002 s each on 16 vCPUs (AMD EPYC, Intel Xeon)."]}